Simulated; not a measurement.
{"formula": "Ca8Pt2Ge", "space_group": "Cm", "property": "Bader charges", "method": {"name": "r²SCAN, with Bader's analysis of the density", "program": "our DFT code", "known_error": "In our tests on over 100 crystals, our DFT code's and VASP's mean charges of an element differed by 0.01 e in the median, and by about 0.3 e at most, in perchlorates, where our DFT code's match a calculation with all the electrons."}, "notes": ["Sites are numbered by element in the order of the structure's list, and are given only where an element's atoms differ by 0.05 e or more.", "A Bader charge is not an oxidation state: in a salt it's usually smaller, and in an alloy it also counts how the atoms share the space.", "Our own script averages the atoms' charges, and gives any maximum of the density on a bond between two like atoms of a non-metal or metalloid to those atoms.", "Electrons between the atoms, as in an electride, count as an atom's unless the density has a maximum there.", "The values leave out spin–orbit coupling."], "values": {"mean_charges_e": {"Ca": 1.18, "Pt": -3.39, "Ge": -2.67}, "charges_of_unlike_sites_e": {"Ca1": 1.23, "Ca2": 1.21, "Ca3": 1.24, "Ca4": 1.13, "Ca5": 1.14}, "mean_basin_volumes_Å3": {"Ca": 18.9, "Pt": 60.8, "Ge": 58.5}}, "structure": {"cell": {"a": 8.967, "b": 13.162, "c": 5.817, "beta": 105.24}, "sites": [["Ca", "2a", 0, 0, 0], ["Ca", "2a", 0.2653, 0, 0.6104], ["Ca", "4b", 0.128, 0.2692, 0.8019], ["Ca", "4b", 0.3315, 0.3661, 0.3772], ["Ca", "4b", 0.4337, 0.134, 0.2019], ["Pt", "4b", 0.1362, 0.1855, 0.3074], ["Ge", "2a", 0.6305, 0, 0.9242]], "relaxed_in": "r²SCAN", "starting_structure": "a calculated one from the Alexandria database"}, "ground_state": {"method": "r²SCAN", "program": "our DFT code", "energy_above_hull_meV_per_atom": 107, "magnetic_order": "none"}, "run_times": {"this_property": ["Our DFT code, r²SCAN single point with Bader charges (11 atoms, 324 k-points): 26 s on 16 vCPUs (AMD EPYC)."]}}